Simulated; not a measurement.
{"formula": "Ca2GeN2", "space_group": "P4_2/mbc", "property": "phonon-limited electrical resistivity", "method": {"name": "An attempt at harmonic phonons and their coupling to the electrons by linear response in PBEsol, without spin–orbit coupling, and then at the Boltzmann equation, whose result our own script scales to the converged plasma energy", "program": "dft", "known_error": "In our tests on 16 compounds, which were without spin–orbit coupling, it gave 0.45 to 1.6 times the measured resistivities, and typically 0.75 times. Those runs had passed the checks that this one failed."}, "notes": ["It's in PBEsol since the DFT code's linear response in r²SCAN, as we've set it up, could have outlasted the time that we give a run."], "caution": "Some of these results are doubtful; see the notes after them.", "structure": {"cell": {"a": 11.157, "c": 5.016}, "sites": [["Ca", "8h", 0.021, 0.35, 0], ["Ca", "8h", 0.1327, 0.9248, 0], ["Ge", "8h", 0.2454, 0.6558, 0], ["N", "8h", 0.0898, 0.1358, 0], ["N", "8h", 0.1634, 0.5092, 0]], "relaxed_in": "r²SCAN", "starting_structure": "a measured one from the Crystallography Open Database"}, "values": {"resistivity_300K_microohm_cm": null}, "ground_state": {"method": "r²SCAN", "program": "dft", "energy_above_hull_meV_per_atom": 0, "magnetic_order": "none"}, "notes_on_the_results": {"notes": ["No value is given. It is a semimetal or a poor metal, with a plasma energy of 0.7 eV in PBEsol, whose few carriers depend too much on the functional and the mesh.", "The run's numbers follow all the same. They may be far off.", "The DFT code relaxed the crystal again in PBEsol, where its volume is 2.0% smaller. Linear response gave its harmonic phonons and their coupling to the electrons, on a mesh that stands for a supercell 11 Å wide. The electrons' smearing of 0.4 eV, with which the phonons were calculated, can hide a weak charge-density wave. For the sums over the Fermi surface, the phonons and their coupling were interpolated onto a much denser mesh.", "By the Boltzmann equation, phonons give a perfect crystal 119 μΩ cm at 300 K, as the inverse of its mean conductivity. It is 961 in the plane of a and b, and 43.4 along c.", "Carriers, in PBEsol: a plasma energy of 0.65 eV, 0.05 states per eV per atom at the Fermi level, and a root mean square speed of 0.21 × 10⁶ m/s. The plasma energy is a root mean square over directions. It is 0.274 in the plane of a and b, and 1.07 along c.", "Scattering: λ = 0.08, and λ_tr = 0.08 with each collision counted by how much it turns the current. Half of λ_tr comes from phonons under 30.9 meV. The lifetime, by Drude's formula, is 95.6 fs.", "In μΩ cm, the resistivity is 1207 λ_tr over the square of the plasma energy in eV, times 0.81 for how fully 300 K excites the phonons, and times 0.66 for the rest: the current favours the states that scatter least, and the bands change within kT of the Fermi level. With only the temperature and the phonons' excitation changed, as in Ziman's formula, it rises by 0.451% per K at 300 K, and falls to 9.98 μΩ cm at 77 K, where that formula errs high. Half of the resistivity at 77 K comes from phonons under 19.2 meV.", "The mean free path, weighted by the current, is 13.8 nm. A square wire 8 nm wide along c, the best of three directions at right angles, would have 72.3 μΩ cm, if its walls scatter every electron diffusely. Wires in other directions may differ: in our two tests on cubic metals, they gave up to 7% more in NiAl, and about twice as much in ReO₃.", "By Drude's formula, the resistivity is scaled from the plasma energy on the Fermi surface's mesh to the converged one. The mean free path isn't scaled, and its change with the mesh isn't given. With an eighth of the points on the mesh for the Fermi surface, the resistivity comes out 2% higher, and changes by up to 2% along single directions, and the wire's differs by 1%. The full mesh's density of states is within 3% of the converged one. The phonons' own mesh wasn't refined. The phonons were calculated directly at none of the wavevectors that would double the primitive cell, so an instability there could be missed.", "The remaining notes are on the crystal's structure and ground state.", "Learned potentials relaxed some other structures of this formula and put them higher, and DFT didn't calculate them, so one may still be lower.", "The ground state's bands, in r²SCAN, touch or overlap only slightly, and that functional can close a real gap."]}, "run_times": {"this_property": ["PBEsol single point (40 atoms, 16 k-points): 44 s on 4 vCPUs (Intel Xeon).", "PBEsol single point (40 atoms, 160 k-points): 14 s on 16 vCPUs (AMD EPYC).", "PBEsol relaxation (40 atoms, 72 k-points, 5 steps): 18 s on 16 vCPUs (AMD EPYC).", "PBEsol DFPT electron–phonon coupling with its ground state, Boltzmann resistivity and Eliashberg equations (40 atoms, 81 k-points, 3-point q-mesh, 1,536-point fine k- and q-mesh): 1.9 h on 60 vCPUs (Intel Xeon).", "Together these used 114 vCPU-hours."]}}